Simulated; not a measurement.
{"formula": "(NH4)2S5", "space_group": "P2_1/c", "property": "orbital make-up of the electronic states", "method": {"name": "r²SCAN+rVV10, with Löwdin's projections of the states", "program": "our DFT code", "known_error": "In our tests on 61 crystals, our DFT code and VASP agreed within 0.05 eV on a centre and 1 point on a share nine times in ten, but another choice of orbitals often changes a share by 10 to 60% of itself, and typically moves a centre by 0.1 eV, or by 0.3 for an early metal's d and 0.7 for a metal's p."}, "notes": ["Our DFT code projects the states on free atoms' orbitals, made orthogonal by Löwdin's method, and our own script averages over energy, so counts and shares are approximate.", "A shell's centre is the mean energy of the middle 80% of its filled states, over all its element's atoms, and its marks are the means around their 10% and 90% points. Its count includes its share of the bonds, so a formally empty shell has one too.", "What a shell has below the lowest energy that is counted, as in the 2s bands of N, O and F, is left out, so its count can be short.", "Energies are from the valence-band top, and states are counted down to −12 eV. A shell may have gaps between its marks, so its centre is a mean and needn't be a level. Weight in a distant band can pull a mark far out, and the centre too.", "The shares of the highest filled and the lowest empty state are means over any states that are degenerate with them. Those within 0.3 eV can differ, since a flatter band nearby can outweigh that state.", "The rest of the states lies in shells that aren't named, such as most elements' outer s, or in no orbital, as between the atoms.", "The remaining notes are on the crystal's structure and ground state.", "In a crystal of molecules, the gap in r²SCAN+rVV10 was typically 35 to 45% narrower than by G₀W₀ in our tests."], "values": {"filled_shells": {"N 2p": {"electrons_per_atom": 4.2, "centre_eV": -9.14, "lower_mark_eV": -9.5, "upper_mark_eV": -7.9}, "H 1s": {"electrons_per_atom": 0.5, "centre_eV": -9.16, "lower_mark_eV": -9.7, "upper_mark_eV": -7.2}, "S 3p": {"electrons_per_atom": 4.2, "centre_eV": -3.06, "lower_mark_eV": -6.5, "upper_mark_eV": -0.5}}, "shares_within_0.3_eV_of_the_valence_band_top_percent": {"S 3p": 93, "N 2p": 2, "H 1s": 1, "the rest": 3}, "shares_within_0.3_eV_of_the_conduction_band_bottom_percent": {"S 3p": 75, "H 1s": 2, "N 2p": 1, "the rest": 22}, "shares_of_the_highest_filled_state_percent": {"S 3p": 95, "N 2p": 2, "H 1s": 1, "the rest": 3}, "shares_of_the_lowest_empty_state_percent": {"S 3p": 73, "H 1s": 3, "the rest": 24}}, "structure": {"cell": {"a": 5.317, "b": 16.006, "c": 9.31, "beta": 105.01}, "sites": [["N", "4e", 0.1462, 0.026, 0.2162], ["N", "4e", 0.2444, 0.1664, 0.5914], ["H", "4e", 0.022, 0.045, 0.2788], ["H", "4e", 0.0812, 0.5315, 0.6712], ["H", "4e", 0.0864, 0.1289, 0.5376], ["H", "4e", 0.1396, 0.0686, 0.131], ["H", "4e", 0.2259, 0.2252, 0.5429], ["H", "4e", 0.2397, 0.1706, 0.7021], ["H", "4e", 0.3351, 0.023, 0.2834], ["H", "4e", 0.4144, 0.1394, 0.5825], ["S", "4e", 0.1755, 0.1459, 0.9291], ["S", "4e", 0.2451, 0.6977, 0.3526], ["S", "4e", 0.2736, 0.5683, 0.073], ["S", "4e", 0.3898, 0.6825, 0.1702], ["S", "4e", 0.4377, 0.6113, 0.5098]], "relaxed_in": "r²SCAN+rVV10", "starting_structure": "a measured one from the Crystallography Open Database"}, "ground_state": {"method": "r²SCAN+rVV10", "program": "our DFT code", "energy_above_hull_meV_per_atom": 0, "magnetic_order": "none"}, "run_times": {"this_property": ["Our DFT code, r²SCAN+rVV10 single point with density of states (60 atoms, 45 k-points, 308-point k-mesh for the density of states): 70 s on 16 vCPUs (AMD EPYC)."]}}